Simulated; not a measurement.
{"formula": "NaY(PO4)F", "space_group": "C2/m", "property": "point defect", "of": {"defect": "Na vacancy"}, "method": {"name": "HSE06 supercell at one k-point, with the atoms held where r²SCAN left them after a search in PBEsol, and corrected for its size", "program": "VASP 6.6.1, with our DFT code for the band gap and the permittivities, and pydefect 0.10.1 for the correction", "known_error": "This sort of defect wasn't checked systematically, but donors' levels deeper than 0.1 eV were 0.3 eV from measured ones on average, and anion vacancies' 0.5 eV; it binds localised holes less deeply than our study in r²SCAN, by up to 2 eV in the widest gaps."}, "notes": ["Charges from +1 to −1 were calculated, in a supercell of 64 atoms whose images lie 9.5 Å apart. There, at one mean-value k-point, away from Γ, VASP relaxed six defect structures with PBEsol, and then, with r²SCAN, the best at each charge that the defect held. A relaxation stops, often at its first step in the second functional, once it is predicted to gain under 4 meV more in the first or 8 meV in the second, and that gain is counted. One that runs out of steps may have up to 50 meV left. The size correction (after Kumagai and Oba) uses a static permittivity of 8.4 to 12.1 by axis.", "The remaining notes are on the crystal's structure and ground state.", "The gap in r²SCAN is typically 20 to 30% too narrow, by our tests."], "caution": "Some of these results are doubtful; see the notes after them.", "values": {"host_band_gap_eV": 7.52, "stable_charges": [0, -1], "further_charges_may_be_stable": true, "transition_levels": [{"charges": "0/-1", "above_valence_band_eV": 0.67, "below_conduction_band_eV": 6.85}]}, "structure": {"cell": {"a": 8.916, "b": 6.936, "c": 6.472, "beta": 105.99}, "sites": [["Na", "4g", 0, 0.205, 0], ["Y", "4i", 0.2172, 0, 0.6175], ["P", "4i", 0.346, 0, 0.2233], ["O", "4i", 0.2411, 0, 0.992], ["O", "4i", 0.4821, 0, 0.7744], ["O", "8j", 0.1938, 0.3243, 0.6544], ["F", "4i", 0.0192, 0, 0.3096]], "relaxed_in": "r²SCAN", "starting_structure": "a calculated one from the Materials Project"}, "ground_state": {"method": "r²SCAN", "program": "our DFT code", "energy_above_hull_meV_per_atom": 2, "magnetic_order": "none"}, "notes_on_the_results": {"notes": ["VASP then ran HSE06 on two of the defect's structures and on the perfect cell, with the atoms held. Those are the states that were stable in r²SCAN or might become so, and the hybrid hasn't tested any other charge. The valence-band top is the perfect cell's highest level, moved by r²SCAN's step from its k-point to the true top, and the gap of 7.5 eV is HSE06's by our DFT code.", "As the Fermi level rises through the gap, the defect's charge goes from 0 to −1. (0/−1) lies 0.67 eV above the valence-band top and 6.85 eV below the conduction-band bottom. No positive state was found to be stable in the gap (but no starting structure put a second hole into the first one's distortion).", "Counting from the valence-band top, the study from r²SCAN's energies, in the same gap, has (0/−1) at 1.62 eV. That study's energy at a charge of 0 isn't plain r²SCAN's, whose self-interaction tends to spread a carrier. The trapped hole's energy is taken from its orbital, as calculated in the same structure without that carrier.", "At a charge of −1, its 2 nearest F (at first 2.42 Å away) move about 0.15 Å outwards, its 4 nearest O (at first 2.49 to 2.59 Å away) move about 0.15 Å outwards, and its nearest Na (at first 2.84 Å away) moves about 0.5 Å inwards. At a charge of 0, with one unpaired electron and 62% of the atoms' spin on one O, its 2 nearest F (at first 2.42 Å away) move about 0.15 Å outwards, its 4 nearest O (at first 2.49 to 2.59 Å away) move about 0.15 Å outwards, and its nearest Na (at first 2.84 Å away) moves about 0.5 Å inwards.", "With self-interaction taken out, the study in r²SCAN traps a hole 1.62 eV from the valence-band top, at a charge of 0. Methods can differ by half an eV or more on such a carrier, even on one structure.", "HSE06 often makes so wide a gap too narrow, by a few tenths of an eV or, in the widest, by over 2 eV, so levels may lie further from one edge or both than is given, and one just inside the true gap may be missed."]}, "run_times": {"this_property": ["Our DFT code, r²SCAN single point (16 atoms, 48 k-points): 9 s on 4 vCPUs (Intel Xeon).", "Our DFT code, HSE06 single point with band energies (16 atoms, 30 k-points, bands at 2 k-points): 37 s on 16 vCPUs (Intel Xeon).", "Our DFT code, r²SCAN single point with band energies (16 atoms, 100 k-points, bands at 4 k-points): 13 s on 4 vCPUs (Intel Xeon).", "Our DFT code, r²SCAN DFPT Γ-point phonons, permittivity and Born charges with their ground state (16 atoms, 48 k-points, further k-points of its own for the field's response): 28 s on 16 vCPUs (AMD EPYC).", "pydefect, finite-size charge corrections, 15 runs: 2 to 3 s each on 4 vCPUs (Intel Xeon), summing to 37 s.", "Its runs, timed or not, include those on the perfect crystal, and the semilocal search for the defect's structures."]}}